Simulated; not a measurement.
{"material": "amorphous Si₅₃Ba₃₆Al₁₁ oxide", "family": "silicate glasses and oxynitrides", "design": {"base": "Si", "second": "Al", "second_percent": 11, "third": "Ba", "third_percent": 36, "fourth": null, "fourth_percent": 0, "nitrogen": 0}, "nominal_atomic_percent": {"Al": 4.26, "Ba": 13.93, "O": 61.32, "Si": 20.5}, "method": "One cell of this glass, which learned potentials quenched from the melt and DFT then relaxed. One cell's values scatter about the glass's. Springs kept the hot anions from pairing. So fast a quench leaves more disorder than a real glass has, and the composition may really crystallise or unmix. VASP then calculated the cells in r²SCAN+rVV10 at one k-point, without spin. A cell counts as relaxed if no force is over 0.15 eV/Å. A learned potential proposes how the ions follow a strain or a field, and directions in which it slides are pinned. That can leave one cell's modulus a fifth too high. The moduli are Voigt's averages, an upper bound. Neighbours are counted within 1.32 times the cation's usual distance to its three nearest anions, and their means are over the cations. The mean bond length averages each kind of bond's median. The formation energy is from the elements' crystals and molecules, whose runs had their own cutoff and k-meshes, with no correction. The electrons' responses are plain r²SCAN's. The spectrum is of independent electrons on a finer mesh, with the empty bands raised by HSE06's shift. Tauc's line is fitted where α is 30,000 to 200,000 per cm, and no gap is given where it ends well below the cells' lowest transitions. The index is at 633 nm, from ε∞ in a finite field, with that spectrum's dispersion.", "check_against_measurements": {"summary": "Against measurements on dense films and bulk glasses of oxides and oxynitrides, this method's mean error, and its root-mean-square error in a change, were: density 1% low and 5% (45 cases); Young's modulus 18% low and 21% (29 cases); index 1% high and 3% (34 cases); dielectric constant κ 3% low and 37% (76 cases); Tauc gap 13% low and 23% (31 cases, and 1 with no value). Over amorphous materials of all sorts, they were 1% high and 2% for 50 bond lengths, and 1% high and 13% for 53 coordination numbers. No formation energy or thermal conductivity was compared.", "properties": {"density": {"bar": "met", "least_change_taken_as_resolved": "12%"}, "Young's modulus": {"bar": "missed, with an error in a change of 21% (23% among films), against a bar of 11% and 64% for predicting no change", "least_change_taken_as_resolved": "26%"}, "refractive index": {"bar": "missed, with an error in a change of 4.1% among films, against a bar of 3.5% and 19% for predicting no change", "least_change_taken_as_resolved": "7%"}, "dielectric constant κ": {"bar": "missed, with an error in a change of 37% (45% among films), against a bar of 15% and 90% for predicting no change", "least_change_taken_as_resolved": "57%"}, "Tauc gap": {"bar": "missed, with an error in a change of 23%, against a bar of 9% and 39% for predicting no change", "least_change_taken_as_resolved": "26%"}, "mean bond length": {"bar": "missed, with an error in a change of 2.7% among films, against a bar of 2% and 22% for predicting no change", "least_change_taken_as_resolved": "4%"}, "mean coordination number": {"bar": "missed, with an error in a change of 13% (15% among films), against a bar of 10% and 69% for predicting no change", "least_change_taken_as_resolved": "17%"}}}, "atoms_in_the_cell": {"Al": 4, "Ba": 14, "O": 62, "Si": 21}, "density_g_per_cm3": 3.797, "youngs_modulus_gpa": 59.181, "mean_coordination": 5.205, "mean_bond_length_angstrom": 2.228, "formation_energy_ev_per_atom": -3.174, "static_dielectric_constant": 9.718, "refractive_index": 1.637, "tauc_gap_ev": 6.112, "bulk_modulus_gpa": 45.837, "shear_modulus_gpa": 23.031, "electronic_dielectric_constant": 2.637, "hse06_gap_between_levels_at_gamma_ev": 5.335, "failures": [], "structure_from_the_learned_potential": {"cubic_cell_side_angstrom": 11.668, "positions_angstrom": {"Al": [[4.851, 0.187, 2.767], [1.598, 3.048, 1.093], [7.022, 4.718, 3.221], [4.398, 5.282, 4.436]], "Ba": [[1.161, 4.444, 4.118], [4.698, 3.98, 0.126], [5.841, 8.811, 10.25], [0.808, 6.839, 0.439], [1.966, 9.818, 9.551], [6.421, 6.053, 7.776], [8.852, 10.914, 8.399], [0.776, 3.085, 9.109], [3.345, 0.352, 6.637], [0.804, 10.941, 2.023], [5.99, 8.35, 2.625], [10.486, 0.807, 5.049], [7.943, 0.325, 0.856], [11.158, 7.381, 7.864]], "O": [[2.523, 2.438, 11.379], [11.636, 2.476, 0.872], [5.732, 4.019, 9.417], [4.055, 2.772, 7.747], [0.263, 8.273, 2.61], [3.239, 6.647, 4.473], [1.954, 3.384, 6.382], [6.226, 1.284, 5.668], [3.511, 10.641, 2.455], [7.062, 4.389, 1.455], [5.684, 10.516, 5.964], [2.115, 2.231, 2.576], [6.756, 8.761, 7.779], [8.51, 2.693, 5.959], [1.677, 7.095, 9.496], [8.929, 6.799, 5.877], [0.819, 10.911, 4.621], [6.376, 3.527, 6.948], [3.779, 3.853, 3.656], [2.581, 7.223, 7.049], [6.178, 1.424, 8.454], [6.568, 3.414, 4.258], [7.383, 7.646, 0.462], [4.672, 1.334, 10.503], [3.926, 1.076, 4.158], [4.275, 4.924, 6.176], [8.586, 5.196, 3.783], [8.259, 11.315, 5.514], [5.769, 5.901, 3.541], [4.559, 10.898, 8.914], [6.36, 11.313, 3.547], [6.866, 11.316, 10.179], [10.919, 6.331, 4.189], [10.759, 5.03, 9.697], [5.478, 10.965, 1.09], [2.748, 4.949, 8.349], [9.649, 8.605, 4.084], [10.96, 2.951, 3.477], [10.773, 9.364, 9.3], [3.859, 8.941, 0.311], [9.158, 2.947, 1.5], [4.723, 1.871, 1.988], [1.254, 10.168, 7.124], [10.204, 0.711, 2.341], [2.184, 0.841, 9.366], [8.733, 4.344, 8.168], [8.52, 3.806, 10.812], [2.938, 11.422, 0.009], [10.221, 4.601, 5.984], [0.308, 8.36, 5.325], [0.337, 9.536, 11.591], [4.935, 7.942, 6.023], [9.449, 10.549, 11.226], [7.251, 8.631, 5.16], [1.991, 4.716, 1.164], [8.396, 6.281, 10.007], [9.26, 5.674, 0.762], [9.99, 7.912, 11.38], [9.522, 9.143, 6.746], [4.361, 6.976, 9.068], [10.52, 2.383, 7.546], [2.773, 9.171, 5.248]], "Si": [[3.236, 4.034, 7.052], [8.853, 8.448, 5.512], [8.519, 4.209, 0.742], [11.172, 7.966, 3.939], [6.14, 9.006, 6.347], [3.947, 10.417, 0.895], [6.91, 2.73, 5.64], [10.55, 9.44, 10.904], [3.053, 1.071, 10.681], [6.745, 11.506, 5.121], [10.561, 2.267, 2.088], [3.638, 2.316, 3.152], [9.525, 3.473, 6.987], [3.335, 7.718, 5.686], [9.596, 5.665, 4.894], [5.572, 0.312, 9.523], [8.692, 6.966, 11.545], [9.19, 4.826, 9.691], [2.891, 6.594, 8.58], [5.61, 2.931, 8.279], [1.23, 9.722, 5.595]]}}, "structure_relaxed_by_dft": {"cubic_cell_side_angstrom": 11.647, "positions_angstrom": {"Al": [[4.83, 0.17, 2.758], [1.571, 3.027, 1.088], [7.012, 4.71, 3.209], [4.394, 5.284, 4.427]], "Ba": [[1.172, 4.444, 4.096], [4.685, 3.965, 0.107], [5.829, 8.802, 10.241], [0.823, 6.857, 0.423], [1.959, 9.794, 9.527], [6.439, 6.047, 7.752], [8.838, 10.909, 8.384], [0.782, 3.074, 9.103], [3.343, 0.361, 6.642], [0.784, 10.941, 2.004], [5.97, 8.364, 2.646], [10.468, 0.801, 5.058], [7.911, 0.3, 0.895], [11.159, 7.374, 7.837]], "O": [[2.511, 2.425, 11.362], [11.599, 2.42, 0.876], [5.745, 4.021, 9.403], [4.05, 2.772, 7.749], [0.268, 8.277, 2.593], [3.232, 6.643, 4.452], [1.944, 3.361, 6.367], [6.205, 1.281, 5.661], [3.487, 10.602, 2.454], [7.037, 4.391, 1.442], [5.653, 10.498, 5.957], [2.122, 2.224, 2.564], [6.755, 8.757, 7.777], [8.5, 2.689, 5.943], [1.674, 7.087, 9.484], [8.909, 6.787, 5.857], [0.807, 10.894, 4.589], [6.362, 3.532, 6.918], [3.797, 3.854, 3.628], [2.561, 7.212, 7.03], [6.179, 1.425, 8.435], [6.571, 3.381, 4.218], [7.356, 7.632, 0.482], [4.667, 1.339, 10.485], [3.924, 1.071, 4.145], [4.256, 4.918, 6.161], [8.581, 5.164, 3.774], [8.235, 11.284, 5.515], [5.788, 5.906, 3.574], [4.564, 10.877, 8.9], [6.34, 11.269, 3.539], [6.864, 11.304, 10.179], [10.905, 6.322, 4.171], [10.749, 5.029, 9.664], [5.455, 10.896, 1.08], [2.729, 4.941, 8.335], [9.635, 8.597, 4.069], [10.951, 2.941, 3.48], [10.751, 9.345, 9.28], [3.816, 8.887, 0.304], [9.129, 2.943, 1.516], [4.724, 1.848, 1.967], [1.242, 10.166, 7.106], [10.152, 0.697, 2.371], [2.184, 0.831, 9.337], [8.711, 4.334, 8.15], [8.519, 3.796, 10.791], [2.934, 11.391, 0.006], [10.219, 4.596, 5.982], [0.316, 8.345, 5.311], [0.348, 9.529, 11.561], [4.925, 7.923, 6.021], [9.449, 10.559, 11.213], [7.235, 8.625, 5.155], [1.935, 4.701, 1.162], [8.379, 6.273, 9.999], [9.247, 5.666, 0.772], [9.964, 7.915, 11.377], [9.518, 9.128, 6.734], [4.36, 6.972, 9.034], [10.509, 2.371, 7.538], [2.775, 9.172, 5.244]], "Si": [[3.223, 4.023, 7.04], [8.838, 8.438, 5.501], [8.501, 4.201, 0.742], [11.159, 7.957, 3.922], [6.124, 8.992, 6.346], [3.917, 10.364, 0.893], [6.9, 2.724, 5.617], [10.532, 9.432, 10.884], [3.049, 1.063, 10.659], [6.72, 11.482, 5.116], [10.524, 2.25, 2.1], [3.648, 2.313, 3.136], [9.515, 3.466, 6.974], [3.325, 7.71, 5.671], [9.588, 5.649, 4.883], [5.575, 0.32, 9.51], [8.674, 6.958, 11.537], [9.177, 4.823, 9.67], [2.885, 6.586, 8.56], [5.613, 2.935, 8.259], [1.228, 9.716, 5.576]]}}, "run_times": ["melt and quench on the learned potential PET-MAD-S 1.6 (with VASP's single points, to correct its pressure), 6 runs (98 to 103 atoms): 4,966 to 8,586 s each on 4 vCPUs (AMD EPYC, Intel Xeon).", "r²SCAN+rVV10 relaxation in VASP, 6 runs (98 to 103 atoms): 242 to 1,346 s each on 16 vCPUs (AMD EPYC, Intel Xeon).", "r²SCAN response to a field in VASP, 4 runs (98 to 101 atoms): 703 to 1,989 s each on 16 vCPUs (AMD EPYC, Intel Xeon).", "r²SCAN+rVV10 force constants in VASP, 4 runs (98 to 101 atoms): 478 to 738 s each on 16 vCPUs (AMD EPYC, Intel Xeon).", "r²SCAN+rVV10 elastic constants in VASP, 6 runs (98 to 103 atoms): 1,069 to 1,656 s each on 16 vCPUs (AMD EPYC, Intel Xeon).", "HSE06 levels in VASP, 4 runs (98 to 101 atoms): 157 to 267 s each on 16 vCPUs (AMD EPYC, Intel Xeon).", "r²SCAN optical spectrum in VASP, 4 runs (98 to 101 atoms): 725 to 1,284 s each on 16 vCPUs (AMD EPYC)."]}